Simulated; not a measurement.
{"formula": "BaMg6In2", "space_group": "P4/mmm", "property": "orbital make-up of the electronic states", "method": {"name": "r²SCAN, with Löwdin's projections of the states", "program": "our DFT code", "known_error": "In our tests on 61 crystals, our DFT code and VASP agreed within 0.05 eV on a centre and 1 point on a share nine times in ten, but another choice of orbitals often changes a share by 10 to 60% of itself, and typically moves a centre by 0.1 eV, or by 0.3 for an early metal's d and 0.7 for a metal's p."}, "notes": ["Our DFT code projects the states on free atoms' orbitals, made orthogonal by Löwdin's method, and our own script averages over energy, so counts and shares are approximate.", "A shell's centre is the mean energy of the middle 80% of its filled states, over all its element's atoms, and its marks are the means around their 10% and 90% points. Its count includes its share of the bonds, so a formally empty shell has one too.", "Energies are from the Fermi level, and states are counted down to −17 eV. A shell may have gaps between its marks, so its centre is a mean and needn't be a level. Weight in a distant band can pull a mark far out, and the centre too.", "Densities of states are of both spins, and are converged to about 5%, except beside narrow peaks and in dips. Those at the Fermi level are averaged over about 0.1 eV, so beside a steep edge they take in its tail.", "The empty d shell of Ba is projected on for the shares, and not for the counts.", "The d shell of Ba is wide enough to take in part of the neighbours' states, so its weight at the Fermi level can be too high.", "These states are calculated without spin–orbit coupling, which would split Ba 5p and In 5p."], "caution": "Some of these results are doubtful; see the notes after them.", "structure": {"cell": {"a": 4.872, "c": 10.117}, "sites": [["Ba", "1a", 0, 0, 0], ["Mg", "1b", 0, 0, 0.5], ["Mg", "1d", 0.5, 0.5, 0.5], ["Mg", "4i", 0, 0.5, 0.3037], ["In", "2h", 0.5, 0.5, 0.1449]], "relaxed_in": "r²SCAN", "starting_structure": "a calculated one from the Alexandria database"}, "values": {"filled_shells": {"Ba 5p": {"electrons_per_atom": 6.0, "centre_eV": -13.83, "lower_mark_eV": -13.9, "upper_mark_eV": -13.7}, "In 5s": {"electrons_per_atom": 1.5, "centre_eV": -5.53, "lower_mark_eV": -7.0, "upper_mark_eV": -2.1}, "In 5p": {"electrons_per_atom": 3.4, "centre_eV": -1.8, "lower_mark_eV": -4.8, "upper_mark_eV": -0.4}}, "states_at_the_fermi_level_per_eV_per_atom": 0.36, "mean_states_per_eV_per_atom_in_ranges_from_the_fermi_level": {"−1.5 to 0 eV": 0.5, "−0.3 to 0 eV": 0.43, "0 to 0.3 eV": 0.38, "0 to 1.5 eV": 0.4}, "shares_at_the_fermi_level_percent": {"In 5p": 33, "Ba 5d": 16, "In 5s": 4, "the rest": 47}, "states_at_the_fermi_level_per_eV_per_atom_of_its_element": {"Ba 5d": 0.51, "In 5s": 0.073, "In 5p": 0.54}}, "ground_state": {"method": "r²SCAN", "program": "our DFT code", "energy_above_hull_meV_per_atom": 11, "magnetic_order": "none"}, "notes_on_the_results": {"notes": ["Within 1.5 eV of the Fermi level the density of states, per eV and atom and averaged over about 0.1 eV, is highest (0.59) at +1.45 eV. Within 1.5 eV of the Fermi level it is lowest (0.30) at +0.70 eV.", "The rest of the states lies in shells that aren't named, such as most elements' outer s, or in no orbital, as between the atoms. At the Fermi level it is so large that the named shells are a poor description. Most metals' empty p shells aren't projected on, so their neighbours' counts and shares take in part of that weight."]}, "run_times": {"this_property": ["Our DFT code, r²SCAN single point with density of states, 2 runs (9 atoms, 196 k-points, 1,372-point k-mesh for the density of states): 10 to 22 s each on 16 vCPUs.", "Of these, the runs added for the analysis of the shells (methods run: r²SCAN) used 5.9 vCPU-minutes.", "Of these, the runs added for the analysis of the Fermi level (methods run: r²SCAN) used 2.7 vCPU-minutes.", "A calculation may also rest on runs that weren't added for it."]}}